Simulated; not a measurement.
{"formula": "Na5GaO4", "space_group": "Pbca", "property": "Bader charges", "method": {"name": "r²SCAN, with Bader's analysis of the density", "program": "our DFT code", "known_error": "In our tests on over 100 crystals, our DFT code's and VASP's mean charges of an element differed by 0.01 e in the median, and by about 0.3 e at most, in perchlorates, where our DFT code's match a calculation with all the electrons."}, "notes": ["A Bader charge is not an oxidation state: in a salt it's usually smaller, and in an alloy it also counts how the atoms share the space.", "Our own script averages the atoms' charges, and gives any maximum of the density on a bond between two like atoms of a non-metal or metalloid to those atoms.", "The remaining notes are on the crystal's structure and ground state.", "The gap in r²SCAN is typically 20 to 30% too narrow, by our tests."], "values": {"mean_charges_e": {"Na": 0.85, "Ga": 1.75, "O": -1.5}, "mean_basin_volumes_Å3": {"Na": 9.1, "Ga": 9.2, "O": 20.2}}, "structure": {"cell": {"a": 5.91, "b": 17.92, "c": 10.229}, "sites": [["Na", "8c", 0.0736, 0.1393, 0.2006], ["Na", "8c", 0.0802, 0.0649, 0.9399], ["Na", "8c", 0.0895, 0.502, 0.1624], ["Na", "8c", 0.1086, 0.7491, 0.5828], ["Na", "8c", 0.1096, 0.6713, 0.8285], ["Ga", "8c", 0.1727, 0.1241, 0.4602], ["O", "8c", 0.1398, 0.6205, 0.0491], ["O", "8c", 0.1964, 0.5457, 0.3695], ["O", "8c", 0.2358, 0.7118, 0.3744], ["O", "8c", 0.2399, 0.6254, 0.6359]], "relaxed_in": "r²SCAN", "starting_structure": "a measured one from the Crystallography Open Database"}, "ground_state": {"method": "r²SCAN", "program": "our DFT code", "energy_above_hull_meV_per_atom": 0, "magnetic_order": "none"}, "run_times": {"this_property": ["Our DFT code, r²SCAN single point with Bader charges (80 atoms, 48 k-points): 2.1 min on 16 vCPUs (Intel Xeon)."]}}